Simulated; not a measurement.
{"formula": "TlZnInCl4", "space_group": "P2_1/m", "property": "effective masses", "method": {"name": "r²SCAN+rVV10 without spin–orbit coupling or phonons, as the bare bands' conductivity masses, averaged over each edge's carriers at 300 K", "program": "The DFT code and BoltzTraP2 26.3.1", "known_error": "Without spin–orbit coupling, masses in compounds of Tl, Pb, Bi, Po or At can be far off, and in our tests on two lead chalcogenides were about four times the measured ones or more."}, "notes": ["A carrier's mass is the harmonic mean over directions.", "The distance to the next band is the least at one k-point, among the states within 0.1 eV of the edge.", "Spin–orbit coupling on its heavy atoms can change the masses markedly.", "Spin–orbit coupling splits a degenerate valence top, and can make the holes' density-of-states mass lighter.", "Coordinates of k are in the reciprocal axes of the conventional cell.", "The remaining notes are on the crystal's structure and ground state.", "Without spin–orbit coupling, the gap in r²SCAN+rVV10 of a halide of Tl or Pb is typically about 10% too narrow.", "With spin–orbit coupling a gap in r²SCAN+rVV10 is usually too narrow, so it needn't be nearer the real one than the gap without."], "structure": {"cell": {"a": 6.594, "b": 6.883, "c": 9.062, "beta": 109.94}, "sites": [["Tl", "2e", 0.1928, 0.25, 0.0271], ["Zn", "2e", 0.8059, 0.25, 0.225], ["In", "2e", 0.3047, 0.25, 0.5795], ["Cl", "2e", 0.5672, 0.25, 0.3512], ["Cl", "2e", 0.643, 0.25, 0.9605], ["Cl", "4f", -0.0343, 0.4943, 0.7044]], "relaxed_in": "r²SCAN+rVV10", "starting_structure": "a calculated one from the Alexandria database"}, "values": {"electron_mass_mₑ": 0.56, "electron_masses_by_direction_mₑ": {"along b": 0.45, "at 14° from a": 0.54, "at 14° from the normal to the ab plane": 0.77}, "electron_density_of_states_mass_mₑ": 0.88, "effective_density_of_conduction_states_at_300_K_per_cm3": 2.1e+19, "conduction_bottom_at": "near k = (0.5, 0.33, 0)", "distance_to_the_next_conduction_band_eV": 0.14, "hole_mass_mₑ": 1.6, "hole_masses_by_direction_mₑ": {"along b": 1.1, "at 7° from c": 1.3, "at 7° from the normal to the bc plane": 6.1}, "hole_density_of_states_mass_mₑ": 3.0, "effective_density_of_valence_states_at_300_K_per_cm3": 1.3e+20, "valence_top_at": "zone-boundary point k = (0, 0.5, 0.5)", "distance_to_the_next_valence_band_eV": 0.0}, "ground_state": {"method": "r²SCAN+rVV10", "program": "dft", "energy_above_hull_meV_per_atom": 4, "magnetic_order": "none"}, "notes_on_the_results": {"notes": ["Two bands meet at the valence top, to within 5 meV."]}, "run_times": {"this_property": ["r²SCAN+rVV10 single point with band energies, 6 runs (14 atoms, 24 k-points): from 8 s (bands at 48 k-points) to 27 s (bands at 320 k-points) on 16 vCPUs (Intel Xeon), summing to 1.9 min.", "r²SCAN+rVV10 single point with band energies (14 atoms, 24 k-points, bands at 1 k-point): 9 s on 4 vCPUs (Intel Xeon).", "BoltzTraP2, band interpolation and Boltzmann transport (14 atoms, 4 bands, 674 irreducible k-points): 27 s on 4 vCPUs (AMD EPYC).", "Together these used 33 vCPU-minutes."]}}